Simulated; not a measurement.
{"material": "amorphous SiO₂/largely crystalline HfO₂ with an oxide layer of 75% Sr and 25% Y", "family": "dipole layers between amorphous silica and largely crystalline hafnia", "design": {"dopant": "Y", "codopant": "Sr", "share": 75}, "added_cations_1e14_per_cm2": {"Sr": 5.44, "Y": 1.81}, "method": "Learned potentials made this structure. NEP89 quenched the two films, and PET-MAD relaxed them, and then, with every mass set to 25 u, melted the middle of the stack at 5000 K, held it at 3200 K for 4.5 ps, cooled it to 1400 K in 9 ps and then to 100 K, and relaxed it. r²SCAN at 500 eV (PAW, Γ point, dipole correction) then relaxed it for up to 12 steps, towards 0.12 eV/Å. Atoms tagged 0 stayed where the potentials put them, and those tagged 2 moved as one body. The undoped stacks' and crystalline oxides' values were calculated beforehand in the DFT code, with the same PAW files. A threshold shift is the vacuum step of a blank, which is the same stack with a layer of HfO₂, less this stack's.", "check_against_measurements": "This method missed its check: for six elements, differences between mean shifts were 0.32 V off, where 0.25 was allowed and predicting no change gives 0.44. That supports a large change's direction, and not its size. The other quantities are unchecked. Measured with Sr alone, in other stacks: the most negative of five caps of unknown dose (Kirsch et al., Applied Physics Letters, 2008), whose shifts were 0.25 to 0.6 V in size (Sivasubramani et al., VLSI Symposium 2007). Measured with Y alone, in other stacks: −0.14 V for 0.1 nm of its oxide, and −0.22 V for 0.7 nm (Zheng et al., IEEE Transactions on Electron Devices, 2022).", "limits": "There is no silicon channel, gate metal or fixed charge, and the layer was put at the interface by hand. The potentials have no explicit long-range electrostatics. PET-MAD's energies favour large dipoles more than r²SCAN's do, so it probably exaggerates differences between layers. The slab's free faces can set its gap. The melt's height is fixed by an assumed volume for each oxide, which the added thickness mostly repeats.", "note": "This is one small glass. Its step scatters from glass to glass by 0.6 to 1.2 V, depending on the layer, so only the mean of many is a prediction. A state's shares are as the DFT code divides it among the atoms, and another division would give other shares.", "zero_of_the_shifts": "The blank only adds HfO₂ to HfO₂, which should shift nothing, yet its vacuum step lies 0.26 ± 0.05 V from that of the stack with no layer, for an unknown cause. So the zero of these shifts is unsure by about that much, and those from the blank were mostly more negative than the measured ones.", "threshold_shift_of_all_cells_V": {"mean": -1.021, "standard_error": 0.069, "cells": 126, "mean_from_the_stack_with_no_layer": -0.76}, "r2SCAN": {"vacuum_step_hafnia_less_silica_eV": -1.555, "slab_gap_eV": 4.052, "highest_filled_state_shares": {"O": 0.96, "Si": 0.03, "Hf": 0.0, "Y": 0.0, "Sr": 0.0}, "lowest_empty_state_shares": {"O": 0.43, "Si": 0.0, "Hf": 0.57, "Y": 0.0, "Sr": 0.0}, "threshold_shift_V": 0.604, "largest_force_left_eV_per_angstrom": 0.052, "dopants": {"Sr": {"effective_coordination_number": 5.49, "oxygen_bond_angstrom": 2.534, "share_of_its_oxygens_on_Si": 0.6, "share_of_its_oxygens_on_Hf": 0.52}, "Y": {"effective_coordination_number": 5.81, "oxygen_bond_angstrom": 2.262, "share_of_its_oxygens_on_Si": 0.25, "share_of_its_oxygens_on_Hf": 0.83}}, "Si_O_Si_bridges": 43, "oxygens_on_one_Si": 11, "O_O_bonds": 0}, "structure_from_the_learned_potentials": {"cell_angstrom": [10.5, 10.5, 29.0], "elements": "O O O O Si O O Si O O O Si O O Si O O Si O O O O O O O O O O Si O Si O Si O O Si O Si O O O O Si O Si O O Si O O Si Si Si O O Si O O O O O Si Si O Si Si O Si Si Si O O O O O O O O O O Hf Hf Hf Hf Hf O Hf O O Hf Hf O O O O O O O O Hf O O O Hf Hf O Hf O O Hf Hf O Hf O O Hf O O O O O O Hf O O Hf Hf Hf O O Hf Hf Hf O Hf O O O O O O O O O O O Y O O Sr Y Sr O O Sr Sr O O Sr O Sr", "tags": "01000010101100001000110010110110011101110110101010101000111111100011011021212121222121112212122222112212122111122221211112211211211122221111122111111111111111111", "positions_angstrom": [[1.927, 1.31, 7.549], [10.337, 7.936, 9.875], [3.949, 4.829, 5.778], [0.362, 1.265, 5.428], [1.901, 1.433, 5.917], [4.692, 8.739, 5.294], [1.966, 4.365, 16.552], [2.369, 4.428, 5.908], [1.62, 1.723, 12.562], [0.579, 6.617, 7.352], [10.264, 3.987, 11.756], [0.611, 4.834, 15.791], [9.398, 4.539, 7.129], [5.057, 4.369, 7.979], [8.849, 8.543, 5.974], [2.846, 0.21, 5.402], [1.889, 9.857, 13.695], [0.757, 1.27, 8.666], [10.086, 7.746, 5.253], [2.122, 8.178, 5.773], [0.092, 9.882, 11.857], [6.651, 4.918, 10.173], [7.41, 8.107, 5.341], [7.438, 3.297, 8.355], [5.449, 2.716, 9.966], [5.612, 6.641, 6.588], [4.534, 8.337, 9.754], [3.98, 3.09, 12.768], [5.364, 5.053, 6.548], [8.598, 3.545, 13.708], [2.901, 2.466, 11.772], [6.166, 9.104, 7.412], [8.04, 3.655, 6.877], [2.248, 3.741, 10.961], [0.26, 5.019, 9.47], [8.817, 8.131, 9.165], [9.86, 1.13, 7.861], [0.824, 0.37, 13.022], [3.517, 1.302, 10.816], [0.479, 2.445, 9.702], [2.357, 2.89, 5.355], [7.145, 5.747, 14.855], [6.738, 6.486, 10.866], [6.804, 4.389, 6.067], [0.717, 3.834, 10.472], [1.598, 4.3, 7.364], [6.572, 8.226, 11.439], [5.981, 8.136, 6.105], [6.048, 1.001, 11.72], [1.528, 5.65, 5.154], [5.117, 1.175, 10.437], [9.491, 1.085, 6.274], [6.124, 3.87, 9.089], [8.904, 10.156, 5.822], [3.611, 9.394, 7.6], [0.962, 7.053, 5.835], [0.448, 6.44, 15.819], [8.77, 9.674, 9.843], [7.435, 5.882, 12.232], [0.954, 10.395, 9.496], [7.758, 7.025, 9.633], [7.976, 6.446, 13.65], [4.944, 8.038, 11.331], [8.875, 8.168, 7.548], [4.966, 9.235, 8.491], [0.256, 5.11, 7.867], [5.068, 6.408, 11.237], [9.896, 4.343, 13.27], [3.306, 9.262, 6.001], [10.368, 9.526, 10.295], [5.327, 0.176, 9.198], [8.444, 2.309, 6.054], [2.559, 6.536, 23.784], [2.523, 0.31, 20.048], [2.554, 1.286, 23.787], [4.16, 8.713, 12.549], [6.056, 8.976, 23.843], [2.596, 5.652, 20.212], [4.304, 1.326, 21.833], [0.983, 8.532, 18.253], [9.557, 5.164, 22.313], [4.307, 2.579, 23.417], [0.808, 7.828, 23.415], [1.179, 7.255, 19.854], [7.805, 7.828, 23.415], [6.14, 2.318, 19.518], [0.658, 1.24, 19.54], [5.465, 3.069, 16.568], [7.806, 1.328, 21.832], [0.807, 2.578, 23.416], [2.432, 4.472, 18.55], [2.557, 8.976, 23.847], [4.345, 0.331, 17.864], [0.808, 4.05, 22.027], [0.803, 1.327, 21.831], [2.557, 3.727, 23.845], [9.555, 6.532, 23.785], [7.804, 6.578, 21.83], [0.707, 5.821, 18.475], [5.667, 3.897, 18.463], [6.055, 6.535, 23.785], [9.557, 3.724, 23.838], [9.368, 2.048, 18.59], [2.559, 10.414, 22.318], [9.569, 4.043, 18.546], [6.056, 1.286, 23.787], [6.056, 5.165, 22.314], [8.367, 6.46, 17.742], [9.18, 5.074, 20.183], [7.898, 6.688, 19.703], [2.645, 9.665, 17.857], [7.806, 9.301, 22.027], [6.057, 10.415, 22.317], [9.557, 8.972, 23.838], [6.057, 3.726, 23.842], [5.801, 0.88, 16.182], [4.304, 6.576, 21.828], [7.208, 0.094, 17.416], [5.876, 10.379, 20.269], [4.28, 5.522, 18.166], [9.637, 7.695, 19.681], [4.306, 4.049, 22.028], [4.306, 7.827, 23.415], [3.736, 3.018, 18.964], [3.078, 8.84, 16.102], [7.807, 2.579, 23.416], [3.802, 9.595, 14.404], [10.065, 7.437, 17.391], [4.307, 9.299, 22.028], [9.703, 0.048, 20.213], [4.587, 6.819, 19.694], [4.447, 1.164, 19.708], [9.558, 10.414, 22.315], [0.81, 9.301, 22.028], [2.557, 5.164, 22.315], [7.806, 4.051, 22.026], [6.239, 7.728, 19.101], [3.093, 8.147, 19.383], [7.266, 1.654, 15.104], [5.781, 9.634, 15.016], [0.952, 3.264, 19.232], [9.557, 1.282, 23.788], [0.806, 6.575, 21.83], [7.6, 4.01, 17.93], [4.0, 0.931, 15.044], [8.124, 8.007, 13.901], [7.575, 3.761, 15.703], [9.394, 8.82, 16.247], [1.238, 0.616, 17.707], [7.497, 10.137, 12.966], [7.723, 0.726, 19.467], [9.465, 0.728, 16.3], [9.576, 5.943, 13.498], [6.097, 5.31, 20.125], [0.067, 8.193, 14.117], [6.356, 3.469, 12.272], [0.734, 4.198, 14.27], [10.077, 0.538, 14.002], [3.172, 3.037, 14.949], [9.821, 4.085, 16.457], [6.951, 8.089, 16.406]]}, "structure_after_r2SCAN": {"cell_angstrom": [10.5, 10.5, 29.0], "elements": "O O O O Si O O Si O O O Si O O Si O O Si O O O O O O O O O O Si O Si O Si O O Si O Si O O O O Si O Si O O Si O O Si Si Si O O Si O O O O O Si Si O Si Si O Si Si Si O O O O O O O O O O Hf Hf Hf Hf Hf O Hf O O Hf Hf O O O O O O O O Hf O O O Hf Hf O Hf O O Hf Hf O Hf O O Hf O O O O O O Hf O O Hf Hf Hf O O Hf Hf Hf O Hf O O O O O O O O O O O Y O O Sr Y Sr O O Sr Sr O O Sr O Sr", "tags": "01000010101100001000110010110110011101110110101010101000111111100011011021212121222121112212122222112212122111122221211112211211211122221111122111111111111111111", "positions_angstrom": [[1.927, 1.31, 7.549], [10.415, 7.882, 9.791], [3.949, 4.829, 5.778], [0.362, 1.265, 5.428], [1.901, 1.433, 5.917], [4.692, 8.739, 5.294], [2.057, 3.906, 16.584], [2.369, 4.428, 5.908], [1.642, 1.549, 12.568], [0.579, 6.617, 7.352], [10.266, 3.924, 11.75], [0.717, 4.423, 15.819], [9.398, 4.539, 7.129], [5.057, 4.369, 7.979], [8.849, 8.543, 5.974], [2.846, 0.21, 5.402], [1.938, 9.711, 13.813], [0.757, 1.27, 8.666], [10.086, 7.746, 5.253], [2.122, 8.178, 5.773], [0.272, 9.667, 11.861], [6.669, 4.888, 10.172], [7.41, 8.107, 5.341], [7.438, 3.297, 8.355], [5.467, 2.69, 9.969], [5.612, 6.641, 6.588], [4.583, 8.323, 9.762], [4.018, 2.968, 12.795], [5.364, 5.053, 6.548], [8.626, 3.318, 13.695], [2.899, 2.361, 11.822], [6.166, 9.104, 7.412], [8.04, 3.655, 6.877], [2.255, 3.661, 11.03], [0.309, 4.996, 9.476], [8.868, 8.096, 9.167], [9.86, 1.13, 7.861], [0.881, 0.182, 13.059], [3.546, 1.251, 10.821], [0.481, 2.433, 9.701], [2.357, 2.89, 5.355], [7.186, 5.485, 14.859], [6.796, 6.444, 10.883], [6.804, 4.389, 6.067], [0.744, 3.803, 10.483], [1.598, 4.3, 7.364], [6.631, 8.163, 11.448], [5.981, 8.136, 6.105], [6.099, 0.947, 11.712], [1.528, 5.65, 5.154], [5.143, 1.146, 10.446], [9.491, 1.085, 6.274], [6.121, 3.856, 9.087], [8.904, 10.156, 5.822], [3.611, 9.394, 7.6], [0.962, 7.053, 5.835], [0.577, 6.032, 15.883], [8.837, 9.61, 9.906], [7.5, 5.802, 12.233], [0.966, 10.394, 9.492], [7.826, 6.978, 9.651], [8.028, 6.254, 13.694], [4.999, 7.995, 11.329], [8.875, 8.168, 7.548], [4.966, 9.235, 8.491], [0.256, 5.11, 7.867], [5.118, 6.37, 11.248], [9.935, 4.132, 13.298], [3.306, 9.262, 6.001], [10.455, 9.445, 10.294], [5.335, 0.172, 9.186], [8.444, 2.309, 6.054], [2.678, 6.004, 23.846], [2.646, -0.193, 20.107], [2.674, 0.755, 23.849], [4.232, 8.66, 12.566], [6.176, 8.444, 23.905], [2.711, 5.132, 20.27], [4.423, 0.794, 21.895], [1.115, 8.022, 18.329], [9.676, 4.633, 22.374], [4.426, 2.048, 23.479], [0.927, 7.296, 23.476], [1.292, 6.737, 19.914], [7.925, 7.297, 23.476], [6.273, 1.81, 19.534], [0.772, 0.742, 19.616], [5.605, 2.747, 16.608], [7.925, 0.797, 21.894], [0.926, 2.046, 23.477], [2.557, 3.975, 18.594], [2.677, 8.445, 23.908], [4.466, -0.146, 17.927], [0.928, 3.518, 22.088], [0.922, 0.796, 21.893], [2.676, 3.196, 23.906], [9.675, 6.001, 23.847], [7.923, 6.047, 21.892], [0.809, 5.315, 18.529], [5.814, 3.438, 18.552], [6.174, 6.003, 23.846], [9.676, 3.192, 23.9], [9.493, 1.565, 18.679], [2.678, 9.883, 22.38], [9.721, 3.554, 18.596], [6.176, 0.754, 23.849], [6.176, 4.633, 22.376], [8.44, 6.036, 17.771], [9.301, 4.552, 20.238], [8.012, 6.174, 19.75], [2.749, 9.192, 17.932], [7.926, 8.77, 22.089], [6.176, 9.883, 22.379], [9.677, 8.441, 23.9], [6.177, 3.195, 23.903], [5.931, 0.53, 16.27], [4.424, 6.044, 21.89], [7.327, -0.336, 17.457], [5.996, 9.886, 20.331], [4.398, 5.042, 18.219], [9.752, 7.172, 19.736], [4.426, 3.518, 22.089], [4.426, 7.295, 23.476], [3.878, 2.534, 19.013], [3.138, 8.501, 16.112], [7.926, 2.048, 23.477], [3.853, 9.399, 14.472], [10.168, 6.984, 17.454], [4.426, 8.768, 22.09], [9.823, -0.465, 20.276], [4.695, 6.32, 19.769], [4.57, 0.677, 19.764], [9.678, 9.883, 22.377], [0.93, 8.769, 22.09], [2.676, 4.633, 22.376], [7.926, 3.519, 22.088], [6.351, 7.234, 19.222], [3.216, 7.634, 19.445], [7.412, 1.331, 15.225], [5.841, 9.353, 15.085], [1.102, 2.759, 19.285], [9.676, 0.751, 23.849], [0.925, 6.044, 21.892], [7.745, 3.558, 17.999], [4.106, 0.71, 15.15], [8.189, 7.813, 13.978], [7.693, 3.462, 15.74], [9.541, 8.416, 16.346], [1.33, 0.109, 17.792], [7.537, 10.002, 13.002], [7.848, 0.223, 19.53], [9.591, 0.351, 16.354], [9.613, 5.723, 13.588], [6.214, 4.797, 20.192], [0.172, 7.928, 14.202], [6.42, 3.412, 12.227], [0.776, 3.901, 14.263], [10.086, 0.305, 13.989], [3.625, 2.943, 15.068], [9.935, 3.664, 16.498], [7.068, 7.763, 16.431]]}, "run_times": ["melt and quench of 2 cells with the learned potential PET-MAD, 64 runs (161 atoms): 2,506 to 7,075 s each on 4 vCPUs (AMD EPYC, Intel Xeon).", "r²SCAN relaxation, 128 runs (161 atoms): 135 to 1,122 s each on 16 vCPUs (AMD EPYC, Intel Xeon).", "HSE06 single point, 4 runs (161 atoms): 545 to 1,214 s each on 16 vCPUs (AMD EPYC, Intel Xeon)."]}